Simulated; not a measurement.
{"formula": "KNa3Zn2Ge2", "space_group": "Pm", "property": "orbital make-up of the electronic states", "method": {"name": "r²SCAN, with Löwdin's projections of the states", "program": "our DFT code", "known_error": "In our tests on 61 crystals, our DFT code and VASP agreed within 0.05 eV on a centre and 1 point on a share nine times in ten, but another choice of orbitals often changes a share by 10 to 60% of itself, and typically moves a centre by 0.1 eV, or by 0.3 for an early metal's d and 0.7 for a metal's p."}, "notes": ["Our DFT code projects the states on free atoms' orbitals, made orthogonal by Löwdin's method, and our own script averages over energy, so counts and shares are approximate.", "A shell's centre is the mean energy of the middle 80% of its filled states, over all its element's atoms, and its marks are the means around their 10% and 90% points. Its count includes its share of the bonds, so a formally empty shell has one too.", "In our tests against measurement (in arXiv:1505.05245 and arXiv:2007.11150), r²SCAN put the d states of Zn and Cd 1.6 to 3.2 eV too high.", "Energies are from the Fermi level, and states are counted down to −17 eV. A shell may have gaps between its marks, so its centre is a mean and needn't be a level. Weight in a distant band can pull a mark far out, and the centre too.", "Densities of states are of both spins, and are converged to about 5%, except beside narrow peaks and in dips. Those at the Fermi level are averaged over about 0.1 eV, so beside a steep edge they take in its tail.", "The empty d shell of K isn't projected on, though those of Ca, Sr and Ba are. So the other atoms' figures take in part of that weight, and can read up to about a fifth higher than they would beside one of those three.", "The rest of the states lies in shells that aren't named, such as most elements' outer s, or in no orbital, as between the atoms. Most metals' empty p shells aren't projected on, so their neighbours' counts and shares take in part of that weight."], "caution": "The crystal's structure or ground state is in some doubt; see the notes after the results.", "values": {"filled_shells": {"K 3p": {"electrons_per_atom": 6.0, "centre_eV": -14.92, "lower_mark_eV": -15.0, "upper_mark_eV": -14.9}, "Zn 3d": {"electrons_per_atom": 10.0, "centre_eV": -7.42, "lower_mark_eV": -7.8, "upper_mark_eV": -7.1}, "Ge 4s": {"electrons_per_atom": 1.7, "centre_eV": -7.85, "lower_mark_eV": -9.4, "upper_mark_eV": -3.7}, "Ge 4p": {"electrons_per_atom": 4.0, "centre_eV": -1.62, "lower_mark_eV": -4.0, "upper_mark_eV": -0.6}}, "states_at_the_fermi_level_per_eV_per_atom": 0.022, "mean_states_per_eV_per_atom_in_ranges_from_the_fermi_level": {"−1.5 to 0 eV": 0.46, "−0.3 to 0 eV": 0.05, "0 to 0.3 eV": 0.046, "0 to 1.5 eV": 0.17}, "shares_at_the_fermi_level_percent": {"Ge 4p": 59, "Ge 4s": 2, "Zn 3d": 1, "the rest": 38}, "states_at_the_fermi_level_per_eV_per_atom_of_its_element": {"Zn 3d": 0.001, "Ge 4s": 0.001, "Ge 4p": 0.051}}, "structure": {"cell": {"a": 5.938, "b": 5.551, "c": 6.277, "beta": 103.47}, "sites": [["K", "1a", 0, 0, 0], ["Na", "1a", 0.358, 0, 0.6621], ["Na", "1b", 0.0842, 0.5, 0.3789], ["Na", "1b", 0.7223, 0.5, 0.6994], ["Zn", "2c", 0.5499, 0.251, 0.1877], ["Ge", "1a", 0.7894, 0, 0.4612], ["Ge", "1b", 0.3003, 0.5, 0.9211]], "relaxed_in": "r²SCAN", "starting_structure": "a calculated one from the Open Quantum Materials Database"}, "ground_state": {"method": "r²SCAN", "program": "our DFT code", "energy_above_hull_meV_per_atom": 22, "magnetic_order": "none"}, "notes_on_the_results": {"notes": ["Within 1.5 eV of the Fermi level the density of states, per eV and atom and averaged over about 0.1 eV, is highest (0.78) at −0.70 eV. It stays above half of that from −1.73 to −0.48 eV, which reaches beyond those 1.5 eV. Within 1.5 eV of the Fermi level it is lowest (0.016) at +0.05 eV.", "The remaining notes are on the crystal's structure and ground state.", "The ground state's bands, in r²SCAN, touch or overlap only slightly, and that functional can close a real gap."]}, "run_times": {"this_property": ["Our DFT code, r²SCAN single point with density of states (8 atoms, 150 k-points, 1,584-point k-mesh for the density of states): 89 s on 16 vCPUs (Intel Xeon)."]}}